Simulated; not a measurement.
{"formula": "CaAl4Te7", "space_group": "Pmn2_1", "property": "orbital make-up of the electronic states", "method": {"name": "r²SCAN+rVV10, with Löwdin's projections of the states", "program": "our DFT code", "known_error": "In our tests on 61 crystals, our DFT code and VASP agreed within 0.05 eV on a centre and 1 point on a share nine times in ten, but another choice of orbitals often changes a share by 10 to 60% of itself, and typically moves a centre by 0.1 eV, or by 0.3 for an early metal's d and 0.7 for a metal's p."}, "notes": ["Our DFT code projects the states on free atoms' orbitals, made orthogonal by Löwdin's method, and our own script averages over energy, so counts and shares are approximate.", "A shell's centre is the mean energy of the middle 80% of its filled states, over all its element's atoms, and its marks are the means around their 10% and 90% points. Its count includes its share of the bonds, so a formally empty shell has one too.", "Energies are from the valence-band top, and states are counted down to −17 eV. A shell may have gaps between its marks, so its centre is a mean and needn't be a level. Weight in a distant band can pull a mark far out, and the centre too.", "The shares of the highest filled and the lowest empty state are means over any states that are degenerate with them. Those within 0.3 eV can differ, since a flatter band nearby can outweigh that state.", "The rest of the states lies in shells that aren't named, such as most elements' outer s, or in no orbital, as between the atoms. Most metals' empty p shells aren't projected on, so their neighbours' counts and shares take in part of that weight.", "The empty d shell of Ca is projected on for the shares, and not for the counts.", "The d shell of Ca is wide enough to take in part of the neighbours' states, so its weight in the filled states can be too high.", "These states are calculated without spin–orbit coupling, which would split Te 5p.", "The remaining notes are on the crystal's structure and ground state.", "The gap in r²SCAN+rVV10 is typically 20 to 30% too narrow, by our tests.", "With spin–orbit coupling a gap in r²SCAN+rVV10 is usually too narrow, so it needn't be nearer the real one than the gap without."], "caution": "The crystal's structure or ground state is in some doubt; see the notes after the results.", "structure": {"cell": {"a": 17.007, "b": 7.029, "c": 6.906}, "sites": [["Ca", "2a", 0, 0.0642, 0], ["Al", "4b", 0.1212, 0.6464, 0.1997], ["Al", "4b", 0.2494, 0.8417, 0.7089], ["Te", "2a", 0, 0.8105, 0.3619], ["Te", "4b", 0.1133, 0.7179, 0.8295], ["Te", "4b", 0.1146, 0.2921, 0.3098], ["Te", "4b", 0.2451, 0.2023, 0.8231]], "relaxed_in": "r²SCAN+rVV10", "starting_structure": "a calculated one from the Alexandria database"}, "values": {"filled_shells": {"Al 3p": {"electrons_per_atom": 1.8, "centre_eV": null, "lower_mark_eV": null, "upper_mark_eV": -1.1}, "Te 5s": {"electrons_per_atom": 1.7, "centre_eV": -10.48, "lower_mark_eV": -11.4, "upper_mark_eV": -6.3}, "Te 5p": {"electrons_per_atom": 4.5, "centre_eV": -1.88, "lower_mark_eV": -4.5, "upper_mark_eV": -0.4}}, "shares_within_0.3_eV_of_the_valence_band_top_percent": {"Te 5p": 89, "Ca 3d": 4, "Al 3p": 3, "Te 5s": 1, "the rest": 3}, "shares_within_0.3_eV_of_the_conduction_band_bottom_percent": {"Te 5p": 22, "Al 3p": 19, "Ca 3d": 17, "Te 5s": 4, "the rest": 38}, "shares_of_the_highest_filled_state_percent": {"Te 5p": 87, "Ca 3d": 6, "Al 3p": 3, "Te 5s": 1, "the rest": 4}, "shares_of_the_lowest_empty_state_percent": {"Ca 3d": 25, "Te 5p": 19, "Al 3p": 17, "Te 5s": 4, "the rest": 35}}, "ground_state": {"method": "r²SCAN+rVV10", "program": "our DFT code", "energy_above_hull_meV_per_atom": 59, "magnetic_order": "none"}, "notes_on_the_results": {"notes": ["Part of Al 3p lies far down, among the s bands, which pull its lower mark down to −10.8 eV, and can pull its centre too, which comes out at −4.47 eV, so neither is given as a value.", "The remaining notes are on the crystal's structure and ground state.", "The ground state's band edges weren't searched for again with spin–orbit coupling, so its gap with that may be too wide."]}, "run_times": {"this_property": ["Our DFT code, r²SCAN+rVV10 single point with density of states, 2 runs (24 atoms, 48 k-points, 256-point k-mesh for the density of states): 1.9 to 2.0 min each on 16 vCPUs (AMD EPYC).", "Of these, the runs added for the analysis of the shells (methods run: r²SCAN+rVV10) used 30 vCPU-minutes.", "Of these, the runs added for the analysis of the band edges (methods run: r²SCAN+rVV10) used 33 vCPU-minutes.", "A calculation may also rest on runs that weren't added for it."]}}